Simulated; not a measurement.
{"formula": "Cu6As4S9", "space_group": "P1", "property": "electric field gradients and quadrupole couplings", "method": {"name": "r²SCAN", "program": "dft", "known_error": "In our tests on 74 crystals, 83 quadrupole couplings of various elements lay typically 10% from the measured ones, and within 25% four times in five, though small ones can be far off."}, "notes": ["The gradients are for atoms at rest. Vzz is the tensor's principal value of largest size. A coupling is the size of eQVzz/h, for the isotope's tabulated quadrupole moment Q (Stone, IAEA, INDC(NDS)-0833, 2021). A site's number counts its element's sites in the structure's order.", "The remaining notes are on the crystal's structure and ground state.", "r²SCAN puts Cu's and Ag's filled d levels too high, so such a compound's gap is typically 0.6 to 1.1 eV too narrow, and can close."], "caution": "Some of these results are doubtful; see the notes after them.", "structure": {"cell": {"a": 9.078, "b": 9.07, "c": 9.829, "alpha": 90.11, "beta": 107.75, "gamma": 109.44}, "sites": [["Cu", "1a", 0, 0, 0], ["Cu", "1a", 0.0441, 0.3502, 0.8063], ["Cu", "1a", 0.1327, 0.0503, 0.3971], ["Cu", "1a", 0.3369, 0.4508, 0.5994], ["Cu", "1a", 0.378, 0.7764, 0.4043], ["Cu", "1a", 0.4468, 0.143, 0.1904], ["Cu", "1a", 0.4979, 0.4978, 0.9969], ["Cu", "1a", 0.5759, 0.1692, 0.6014], ["Cu", "1a", 0.647, 0.5259, 0.3848], ["Cu", "1a", 0.6911, 0.9051, 0.1918], ["Cu", "1a", 0.8043, 0.5962, 0.8066], ["Cu", "1a", 0.8518, 0.9369, 0.6099], ["As", "1a", 0.091, 0.6983, 0.6134], ["As", "1a", 0.1764, 0.3894, 0.2177], ["As", "1a", 0.2558, 0.7536, 0.999], ["As", "1a", 0.2811, 0.0657, 0.7817], ["As", "1a", 0.5095, 0.8319, 0.7843], ["As", "1a", 0.756, 0.2549, 1.0007], ["As", "1a", 0.8713, 0.2854, 0.3738], ["As", "1a", 0.9286, 0.6106, 0.2052], ["S", "1a", 0.054, 0.1022, 0.8004], ["S", "1a", 0.0816, 0.4387, 0.5982], ["S", "1a", 0.1313, 0.7963, 0.3941], ["S", "1a", 0.2015, 0.1509, 0.2019], ["S", "1a", 0.2493, 0.4914, 1.0094], ["S", "1a", 0.3359, 0.1976, 0.6002], ["S", "1a", 0.4014, 0.5328, 0.3963], ["S", "1a", 0.4363, 0.8856, 0.2058], ["S", "1a", 0.4889, 0.2433, 0.9887], ["S", "1a", 0.549, 0.5988, 0.7955], ["S", "1a", 0.5932, 0.9258, 0.5995], ["S", "1a", 0.6343, 0.2735, 0.4048], ["S", "1a", 0.6999, 0.6543, 0.1972], ["S", "1a", 0.7409, 0.9893, 0.9866], ["S", "1a", 0.7831, 0.3352, 0.7942], ["S", "1a", 0.8367, 0.6815, 0.5946], ["S", "1a", 0.8799, 0.0429, 0.4027], ["S", "1a", 0.9964, 0.7473, 0.0107]], "relaxed_in": "r²SCAN", "starting_structure": "a measured one from the Crystallography Open Database"}, "values": {"sites": {"Cu1": {"Vzz_1e21_V_per_m2": -3.18, "asymmetry": 0.92, "Vzz_axis": "at 87° to its shortest bond (to S)", "isotope": "63Cu", "quadrupole_coupling_size_MHz": 16.9, "highest_NQR_line_MHz": 9.6}, "Cu2": {"Vzz_1e21_V_per_m2": 2.31, "asymmetry": 0.72, "Vzz_axis": "at 20° to its shortest bond (to S)", "isotope": "63Cu", "quadrupole_coupling_size_MHz": 12.3, "highest_NQR_line_MHz": 6.66}, "Cu3": {"Vzz_1e21_V_per_m2": 3.65, "asymmetry": 0.99, "isotope": "63Cu", "quadrupole_coupling_size_MHz": 19.4, "highest_NQR_line_MHz": 11.2}, "Cu4": {"Vzz_1e21_V_per_m2": -1.45, "asymmetry": 0.65, "Vzz_axis": "at 50° to its shortest bond (to S)", "isotope": "63Cu", "quadrupole_coupling_size_MHz": 7.69, "highest_NQR_line_MHz": 4.1}, "Cu5": {"Vzz_1e21_V_per_m2": -2.56, "asymmetry": 0.19, "Vzz_axis": "towards a neighbouring S", "isotope": "63Cu", "quadrupole_coupling_size_MHz": 13.6, "highest_NQR_line_MHz": 6.85}, "Cu6": {"Vzz_1e21_V_per_m2": 1.48, "asymmetry": 0.22, "Vzz_axis": "at 87° to its shortest bond (to S)", "isotope": "63Cu", "quadrupole_coupling_size_MHz": 7.85, "highest_NQR_line_MHz": 3.95}, "Cu7": {"Vzz_1e21_V_per_m2": -3.01, "asymmetry": 0.7, "Vzz_axis": "at 82° to its shortest bond (to S)", "isotope": "63Cu", "quadrupole_coupling_size_MHz": 16.0, "highest_NQR_line_MHz": 8.64}, "Cu8": {"Vzz_1e21_V_per_m2": 2.86, "asymmetry": 0.54, "Vzz_axis": "towards a neighbouring S", "isotope": "63Cu", "quadrupole_coupling_size_MHz": 15.2, "highest_NQR_line_MHz": 7.98}, "Cu9": {"Vzz_1e21_V_per_m2": 2.44, "asymmetry": 0.94, "Vzz_axis": "towards a neighbouring S", "isotope": "63Cu", "quadrupole_coupling_size_MHz": 13.0, "highest_NQR_line_MHz": 7.38}, "Cu10": {"Vzz_1e21_V_per_m2": 1.95, "asymmetry": 0.53, "Vzz_axis": "at 56° to its shortest bond (to S)", "isotope": "63Cu", "quadrupole_coupling_size_MHz": 10.4, "highest_NQR_line_MHz": 5.43}, "Cu11": {"Vzz_1e21_V_per_m2": 1.62, "asymmetry": 0.46, "Vzz_axis": "at 80° to its shortest bond (to S)", "isotope": "63Cu", "quadrupole_coupling_size_MHz": 8.62, "highest_NQR_line_MHz": 4.46}, "Cu12": {"Vzz_1e21_V_per_m2": 2.45, "asymmetry": 0.28, "Vzz_axis": "at 69° to its shortest bond (to S)", "isotope": "63Cu", "quadrupole_coupling_size_MHz": 13.0, "highest_NQR_line_MHz": 6.59}, "As1": {"Vzz_1e21_V_per_m2": -19.9, "asymmetry": 0.32, "isotope": "75As", "quadrupole_coupling_size_MHz": 150, "highest_NQR_line_MHz": 76.2}, "As2": {"Vzz_1e21_V_per_m2": -19.4, "asymmetry": 0.57, "isotope": "75As", "quadrupole_coupling_size_MHz": 146, "highest_NQR_line_MHz": 76.7}, "As3": {"Vzz_1e21_V_per_m2": -20.2, "asymmetry": 0.25, "isotope": "75As", "quadrupole_coupling_size_MHz": 152, "highest_NQR_line_MHz": 76.6}, "As4": {"Vzz_1e21_V_per_m2": -18.6, "asymmetry": 0.57, "isotope": "75As", "quadrupole_coupling_size_MHz": 140, "highest_NQR_line_MHz": 73.5}, "As5": {"Vzz_1e21_V_per_m2": -19.0, "asymmetry": 0.57, "isotope": "75As", "quadrupole_coupling_size_MHz": 143, "highest_NQR_line_MHz": 75.1}, "As6": {"Vzz_1e21_V_per_m2": -19.4, "asymmetry": 0.27, "isotope": "75As", "quadrupole_coupling_size_MHz": 146, "highest_NQR_line_MHz": 73.8}, "As7": {"Vzz_1e21_V_per_m2": -18.8, "asymmetry": 0.62, "isotope": "75As", "quadrupole_coupling_size_MHz": 141, "highest_NQR_line_MHz": 75.1}, "As8": {"Vzz_1e21_V_per_m2": -17.8, "asymmetry": 0.22, "isotope": "75As", "quadrupole_coupling_size_MHz": 134, "highest_NQR_line_MHz": 67.4}, "S1": {"Vzz_1e21_V_per_m2": 13.3, "asymmetry": 0.14, "isotope": "33S", "quadrupole_coupling_size_MHz": 22.4, "highest_NQR_line_MHz": 11.2}, "S2": {"Vzz_1e21_V_per_m2": -11.2, "asymmetry": 0.84, "isotope": "33S", "quadrupole_coupling_size_MHz": 18.9, "highest_NQR_line_MHz": 10.5}, "S3": {"Vzz_1e21_V_per_m2": -12.1, "asymmetry": 0.59, "isotope": "33S", "quadrupole_coupling_size_MHz": 20.3, "highest_NQR_line_MHz": 10.7}, "S4": {"Vzz_1e21_V_per_m2": 13.4, "asymmetry": 0.21, "isotope": "33S", "quadrupole_coupling_size_MHz": 22.6, "highest_NQR_line_MHz": 11.4}, "S5": {"Vzz_1e21_V_per_m2": -11.7, "asymmetry": 0.73, "isotope": "33S", "quadrupole_coupling_size_MHz": 19.6, "highest_NQR_line_MHz": 10.6}, "S6": {"Vzz_1e21_V_per_m2": 13.6, "asymmetry": 0.08, "isotope": "33S", "quadrupole_coupling_size_MHz": 22.8, "highest_NQR_line_MHz": 11.4}, "S7": {"Vzz_1e21_V_per_m2": 13.6, "asymmetry": 0.18, "isotope": "33S", "quadrupole_coupling_size_MHz": 22.8, "highest_NQR_line_MHz": 11.5}, "S8": {"Vzz_1e21_V_per_m2": 14.4, "asymmetry": 0.07, "isotope": "33S", "quadrupole_coupling_size_MHz": 24.1, "highest_NQR_line_MHz": 12.1}, "S9": {"Vzz_1e21_V_per_m2": -11.8, "asymmetry": 0.76, "isotope": "33S", "quadrupole_coupling_size_MHz": 19.7, "highest_NQR_line_MHz": 10.8}, "S10": {"Vzz_1e21_V_per_m2": 12.8, "asymmetry": 0.25, "isotope": "33S", "quadrupole_coupling_size_MHz": 21.5, "highest_NQR_line_MHz": 10.9}, "S11": {"Vzz_1e21_V_per_m2": 13.3, "asymmetry": 0.21, "isotope": "33S", "quadrupole_coupling_size_MHz": 22.3, "highest_NQR_line_MHz": 11.2}, "S12": {"Vzz_1e21_V_per_m2": 12.8, "asymmetry": 0.18, "isotope": "33S", "quadrupole_coupling_size_MHz": 21.4, "highest_NQR_line_MHz": 10.8}, "S13": {"Vzz_1e21_V_per_m2": 13.4, "asymmetry": 0.16, "isotope": "33S", "quadrupole_coupling_size_MHz": 22.4, "highest_NQR_line_MHz": 11.3}, "S14": {"Vzz_1e21_V_per_m2": -11.7, "asymmetry": 0.77, "isotope": "33S", "quadrupole_coupling_size_MHz": 19.7, "highest_NQR_line_MHz": 10.8}, "S15": {"Vzz_1e21_V_per_m2": 14.2, "asymmetry": 0.03, "isotope": "33S", "quadrupole_coupling_size_MHz": 23.9, "highest_NQR_line_MHz": 11.9}, "S16": {"Vzz_1e21_V_per_m2": 13.8, "asymmetry": 0.18, "isotope": "33S", "quadrupole_coupling_size_MHz": 23.1, "highest_NQR_line_MHz": 11.6}, "S17": {"Vzz_1e21_V_per_m2": 13.2, "asymmetry": 0.37, "isotope": "33S", "quadrupole_coupling_size_MHz": 22.2, "highest_NQR_line_MHz": 11.3}, "S18": {"Vzz_1e21_V_per_m2": -11.9, "asymmetry": 0.79, "isotope": "33S", "quadrupole_coupling_size_MHz": 19.9, "highest_NQR_line_MHz": 10.9}}}, "ground_state": {"method": "r²SCAN", "program": "dft", "energy_above_hull_meV_per_atom": 32, "magnetic_order": "none"}, "notes_on_the_results": {"notes": ["By Löwdin's projections, Cu1's d orbitals hold 9.76 electrons, and dxy + dx²−y² − (dxz + dyz)/2 − dz² is −0.04, with z along the axis of Vzz; Cu3's d orbitals hold 9.76 electrons, and dxy + dx²−y² − (dxz + dyz)/2 − dz² is +0.03, with z along the axis of Vzz; Cu7's d orbitals hold 9.76 electrons, and dxy + dx²−y² − (dxz + dyz)/2 − dz² is −0.04, with z along the axis of Vzz. These counts move charge from anions to cations, so they compare only between sites with like neighbours, and to about 0.03 electron. A positive imbalance makes Vzz more positive, but uneven p orbitals, which aren't counted, often outweigh it.", "Where the asymmetry is near 1, Vzz's sign and axis say little."]}, "run_times": {"this_property": ["r²SCAN single point with electric field gradients (38 atoms, 60 k-points): 1.9 min on 16 vCPUs (AMD EPYC).", "r²SCAN single point (38 atoms, 60 k-points): 2.3 min on 16 vCPUs (AMD EPYC).", "Together these used 66 vCPU-minutes."]}}